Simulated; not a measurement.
{"material": "amorphous Zr₆₃Y₃₇ oxide", "family": "amorphous high-κ oxides", "design": {"base": "Y", "second": "Zr", "second_percent": 63, "third": null, "third_percent": 0, "fourth": null, "fourth_percent": 0, "nitrogen": 0}, "nominal_atomic_percent": {"O": 64.48, "Y": 13.14, "Zr": 22.38}, "method": "One cell of this glass, which learned potentials quenched from the melt and DFT then relaxed. One cell's values scatter about the glass's. Springs kept the hot anions from pairing. So fast a quench leaves more disorder than a real glass has, and the composition may really crystallise or unmix. VASP then calculated the cells in r²SCAN+rVV10 at one k-point, without spin. A cell counts as relaxed if no force is over 0.15 eV/Å. A learned potential proposes how the ions follow a strain or a field, and directions in which it slides are pinned. That can leave one cell's modulus a fifth too high. The moduli are Voigt's averages, an upper bound. Neighbours are counted within 1.32 times the cation's usual distance to its three nearest anions, and their means are over the cations. The mean bond length averages each kind of bond's median. The formation energy is from the elements' crystals and molecules, whose runs had their own cutoff and k-meshes, with no correction. The electrons' responses are plain r²SCAN's. The spectrum is of independent electrons on a finer mesh, with the empty bands raised by HSE06's shift. Tauc's line is fitted where α is 30,000 to 200,000 per cm, and no gap is given where it ends well below the cells' lowest transitions. The index is at 633 nm, from ε∞ in a finite field, with that spectrum's dispersion.", "check_against_measurements": {"summary": "Against measurements on dense films and bulk glasses of oxides and oxynitrides, this method's mean error, and its root-mean-square error in a change, were: density 1% low and 5% (45 cases); Young's modulus 18% low and 21% (29 cases); index 1% high and 3% (34 cases); dielectric constant κ 3% low and 37% (76 cases); Tauc gap 13% low and 23% (31 cases, and 1 with no value). Over amorphous materials of all sorts, they were 1% high and 2% for 50 bond lengths, and 1% high and 13% for 53 coordination numbers. No formation energy or thermal conductivity was compared.", "properties": {"density": {"bar": "met", "least_change_taken_as_resolved": "12%"}, "Young's modulus": {"bar": "missed, with an error in a change of 21% (23% among films), against a bar of 11% and 64% for predicting no change", "least_change_taken_as_resolved": "26%"}, "refractive index": {"bar": "missed, with an error in a change of 4.1% among films, against a bar of 3.5% and 19% for predicting no change", "least_change_taken_as_resolved": "7%"}, "dielectric constant κ": {"bar": "missed, with an error in a change of 37% (45% among films), against a bar of 15% and 90% for predicting no change", "least_change_taken_as_resolved": "57%"}, "Tauc gap": {"bar": "missed, with an error in a change of 23%, against a bar of 9% and 39% for predicting no change", "least_change_taken_as_resolved": "26%"}, "mean bond length": {"bar": "missed, with an error in a change of 2.7% among films, against a bar of 2% and 22% for predicting no change", "least_change_taken_as_resolved": "4%"}, "mean coordination number": {"bar": "missed, with an error in a change of 13% (15% among films), against a bar of 10% and 69% for predicting no change", "least_change_taken_as_resolved": "17%"}}}, "known_limit": "In the comparison with measurements, five of nine films with much La or Zr had a calculated κ of 1.6 to 1.8 times the measured one, though two of LaLuO₃ had a third too little. So a rise in κ that comes from adding either may not be real.", "atoms_in_the_cell": {"O": 65, "Y": 14, "Zr": 22}, "density_g_per_cm3": 5.226, "youngs_modulus_gpa": 118.439, "mean_coordination": 6.278, "mean_bond_length_angstrom": 2.181, "formation_energy_ev_per_atom": -3.729, "static_dielectric_constant": 21.226, "refractive_index": 2.081, "tauc_gap_ev": 5.353, "bulk_modulus_gpa": 102.81, "shear_modulus_gpa": 45.275, "electronic_dielectric_constant": 4.194, "hse06_gap_between_levels_at_gamma_ev": 5.219, "failures": [], "structure_from_the_learned_potential": {"cubic_cell_side_angstrom": 11.058, "positions_angstrom": {"O": [[3.3, 9.37, 11.042], [8.805, 3.525, 5.494], [3.873, 2.096, 3.064], [3.048, 10.921, 1.987], [2.694, 3.884, 9.846], [5.386, 6.979, 4.269], [4.082, 6.451, 6.856], [6.535, 9.764, 10.883], [2.68, 6.514, 0.587], [5.539, 0.391, 8.554], [6.841, 5.119, 6.191], [10.793, 6.262, 9.97], [1.789, 8.296, 2.985], [7.047, 3.267, 3.416], [7.814, 1.33, 6.519], [1.53, 7.098, 6.051], [1.618, 10.976, 4.706], [10.86, 6.211, 2.208], [10.575, 3.321, 2.705], [4.519, 9.794, 5.746], [6.986, 9.026, 2.251], [9.26, 11.04, 0.127], [6.963, 4.595, 8.81], [4.819, 8.531, 8.569], [10.48, 10.751, 6.515], [10.421, 8.399, 4.873], [7.872, 7.597, 6.079], [0.739, 9.592, 10.362], [7.439, 7.781, 9.391], [1.756, 3.394, 4.97], [10.045, 1.356, 4.438], [1.332, 4.834, 7.556], [0.091, 1.141, 9.212], [8.235, 1.038, 2.381], [5.623, 2.607, 7.2], [10.973, 3.617, 10.486], [8.93, 2.823, 8.549], [5.389, 0.69, 1.468], [2.086, 10.367, 7.709], [10.587, 5.352, 4.799], [8.619, 10.411, 8.455], [7.904, 5.894, 3.813], [4.746, 6.051, 9.676], [10.171, 8.267, 7.842], [8.533, 10.211, 4.551], [7.861, 5.809, 0.597], [8.553, 3.28, 0.602], [4.717, 4.994, 2.519], [9.034, 8.415, 0.734], [6.842, 9.797, 6.768], [9.552, 5.519, 7.585], [3.598, 0.805, 10.327], [10.593, 10.314, 2.439], [4.285, 4.336, 5.096], [2.427, 1.837, 8.289], [2.074, 7.531, 8.72], [4.588, 9.248, 3.105], [2.469, 3.711, 1.484], [1.333, 1.037, 0.531], [5.121, 7.574, 0.865], [5.01, 2.914, 0.112], [0.179, 2.278, 6.822], [6.151, 0.547, 4.494], [2.357, 5.826, 3.941], [3.695, 1.215, 5.983]], "Y": [[4.226, 4.88, 0.326], [9.023, 4.896, 2.294], [8.901, 4.722, 9.871], [10.273, 1.863, 0.797], [1.386, 9.739, 1.387], [3.818, 0.083, 4.012], [4.438, 2.385, 9.069], [3.164, 8.527, 6.905], [9.765, 9.149, 9.907], [3.799, 7.216, 2.746], [0.926, 5.257, 0.603], [6.05, 6.448, 7.986], [6.726, 2.377, 1.431], [6.374, 8.96, 4.511]], "Zr": [[3.291, 1.675, 1.074], [10.717, 10.423, 4.449], [3.522, 7.623, 10.067], [7.438, 3.392, 7.228], [6.473, 9.73, 8.887], [8.799, 5.836, 5.701], [7.158, 7.647, 0.426], [3.099, 3.831, 3.46], [1.842, 0.059, 9.64], [0.263, 6.644, 8.082], [2.678, 5.365, 6.057], [5.647, 0.567, 6.502], [1.083, 3.254, 8.842], [0.587, 7.018, 3.961], [8.634, 10.157, 1.808], [10.792, 3.245, 4.765], [4.954, 9.871, 1.201], [1.812, 0.917, 6.5], [8.89, 9.286, 6.578], [7.976, 1.546, 4.373], [6.003, 5.094, 4.213], [9.674, 1.108, 7.824]]}}, "structure_relaxed_by_dft": {"cubic_cell_side_angstrom": 11.089, "positions_angstrom": {"O": [[3.287, 9.395, 11.078], [8.843, 3.538, 5.523], [3.858, 2.098, 3.073], [3.059, 10.957, 1.988], [2.708, 3.869, 9.893], [5.403, 7.0, 4.271], [4.087, 6.469, 6.883], [6.554, 9.808, 10.907], [2.697, 6.52, 0.588], [5.543, 0.37, 8.575], [6.863, 5.131, 6.207], [10.836, 6.261, 9.987], [1.803, 8.314, 2.977], [7.06, 3.265, 3.455], [7.839, 1.339, 6.54], [1.522, 7.117, 6.077], [1.618, 11.023, 4.718], [10.897, 6.221, 2.216], [10.605, 3.324, 2.726], [4.534, 9.806, 5.752], [7.017, 9.046, 2.251], [9.28, 0.004, 0.116], [6.99, 4.609, 8.833], [4.823, 8.555, 8.598], [10.51, 10.778, 6.53], [10.471, 8.437, 4.869], [7.907, 7.624, 6.069], [0.73, 9.627, 10.409], [7.436, 7.81, 9.418], [1.763, 3.427, 4.98], [10.077, 1.361, 4.461], [1.352, 4.846, 7.593], [0.1, 1.134, 9.214], [8.255, 1.052, 2.39], [5.643, 2.601, 7.235], [11.006, 3.615, 10.518], [8.943, 2.823, 8.579], [5.413, 0.693, 1.501], [2.104, 10.391, 7.745], [10.619, 5.372, 4.811], [8.645, 10.447, 8.463], [7.925, 5.889, 3.829], [4.766, 6.068, 9.712], [10.19, 8.286, 7.863], [8.565, 10.248, 4.571], [7.91, 5.851, 0.598], [8.575, 3.306, 0.625], [4.742, 5.002, 2.518], [9.056, 8.464, 0.714], [6.858, 9.822, 6.786], [9.574, 5.537, 7.602], [3.613, 0.782, 10.373], [10.618, 10.376, 2.439], [4.294, 4.363, 5.107], [2.442, 1.836, 8.316], [2.074, 7.556, 8.756], [4.606, 9.278, 3.098], [2.474, 3.728, 1.496], [1.338, 1.051, 0.526], [5.133, 7.625, 0.854], [5.019, 2.901, 0.115], [0.188, 2.285, 6.838], [6.175, 0.541, 4.516], [2.374, 5.858, 3.951], [3.709, 1.192, 6.009]], "Y": [[4.237, 4.877, 0.316], [9.05, 4.914, 2.302], [8.925, 4.732, 9.903], [10.298, 1.879, 0.814], [1.387, 9.781, 1.402], [3.832, 0.078, 4.022], [4.464, 2.353, 9.103], [3.175, 8.555, 6.939], [9.796, 9.198, 9.926], [3.82, 7.241, 2.733], [0.933, 5.264, 0.607], [6.054, 6.46, 8.013], [6.734, 2.39, 1.456], [6.39, 8.983, 4.517]], "Zr": [[3.287, 1.691, 1.078], [10.746, 10.464, 4.458], [3.533, 7.645, 10.1], [7.459, 3.403, 7.25], [6.496, 9.745, 8.903], [8.823, 5.846, 5.718], [7.177, 7.687, 0.424], [3.111, 3.848, 3.47], [1.849, 0.053, 9.681], [0.268, 6.666, 8.102], [2.677, 5.384, 6.069], [5.666, 0.562, 6.517], [1.096, 3.258, 8.87], [0.596, 7.041, 3.968], [8.656, 10.199, 1.799], [10.824, 3.259, 4.79], [4.958, 9.915, 1.186], [1.817, 0.907, 6.531], [8.917, 9.315, 6.586], [8.003, 1.546, 4.391], [6.015, 5.108, 4.225], [9.698, 1.117, 7.842]]}}, "run_times": ["melt and quench on the learned potential PET-MAD-S 1.6 (with VASP's single points, to correct its pressure), 6 runs (96 to 104 atoms): 6,160 to 12,241 s each on 4 vCPUs (AMD EPYC).", "r²SCAN+rVV10 relaxation in VASP, 6 runs (96 to 104 atoms): 236 to 1,104 s each on 16 vCPUs (AMD EPYC, Intel Xeon).", "r²SCAN response to a field in VASP, 4 runs (96 to 104 atoms): 1,130 to 1,966 s each on 16 vCPUs (AMD EPYC, Intel Xeon).", "r²SCAN+rVV10 force constants in VASP, 4 runs (96 to 104 atoms): 415 to 755 s each on 16 vCPUs (AMD EPYC, Intel Xeon).", "r²SCAN+rVV10 elastic constants in VASP, with no result: 989 s on 16 vCPUs (AMD EPYC).", "HSE06 levels in VASP, 4 runs (96 to 104 atoms): 191 to 276 s each on 16 vCPUs (AMD EPYC, Intel Xeon).", "r²SCAN optical spectrum in VASP, 4 runs (96 to 104 atoms): 587 to 1,129 s each on 16 vCPUs (AMD EPYC, Intel Xeon).", "r²SCAN+rVV10 elastic constants in VASP, 5 runs (96 to 104 atoms): 624 to 1,290 s each on 16 vCPUs (AMD EPYC, Intel Xeon)."]}